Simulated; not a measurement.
{"formula": "La3SbO7", "space_group": "Cmcm", "property": "Seebeck coefficient against doping and temperature", "of": {"carriers": "electrons"}, "method": {"name": "Boltzmann equation at a constant relaxation time, on r²SCAN's bands with spin–orbit coupling", "program": "The DFT code and BoltzTraP2 26.3.1", "known_error": "In our only tests with gaps over 1 eV in r²SCAN, on three oxides and TiCoSb, whose gaps reach 2.2 eV, it fell short of all 14 measured coefficients, typically by a third."}, "notes": ["BoltzTraP2 interpolated the bands from 96 k-points that symmetry leaves distinct, and misses further points near the edges by about 1 meV.", "Each mass is that of one parabolic band with as many electrons and the same conductivity or Seebeck coefficient.", "The values without an axis are for grains of all orientations side by side.", "While one sign of carrier conducts, the coefficient depends on how the relaxation time changes with energy, and not on its length. The second set of values has scattering in proportion to the density of states, which in doped crystals missed measurements by more, nearly always falling short, and sometimes had the wrong sign.", "The highest power factor is sought among the dopings of 10¹⁷ to 10²¹ per cm³ that give the coefficient the carriers' own sign, and leave the Fermi level within 0.5 eV of the gap.", "Doping only moves the Fermi level in the static crystal's bands, which is crude at 10²¹ per cm³. Phonon drag and polarons are left out, and whether the crystal can be so doped or so heated isn't calculated.", "The remaining notes are on the crystal's structure and ground state.", "A crystal with this formula and space group has been made, but this one began from another, predicted structure, and needn't have the same arrangement of atoms.", "The gap in r²SCAN is typically 20 to 30% too narrow, by our tests."], "caution": "The crystal's structure or ground state is in some doubt; see the notes after the results.", "structure": {"cell": {"a": 7.762, "b": 11.089, "c": 7.835}, "sites": [["La", "4a", 0, 0, 0], ["La", "8g", 0.2357, 0.2648, 0.25], ["Sb", "4b", 0, 0.5, 0], ["O", "4c", 0, 0.1335, 0.25], ["O", "4c", 0, 0.4447, 0.25], ["O", "4c", 0, 0.8717, 0.25], ["O", "16h", 0.1873, 0.3791, 0.5266]], "relaxed_in": "r²SCAN", "starting_structure": "a calculated one from the Alexandria database"}, "values": {"net_doping_per_cm3": [1e+18, 1e+19, 1e+20, 1e+21], "seebeck_coefficient_microvolt_per_K": {"300 K": [-443, -250, -91, -23], "600 K": [-535, -339, -158, -43], "900 K": [-590, -393, -204, -60]}, "seebeck_coefficient_with_scattering_by_density_of_states_microvolt_per_K": {"300 K": [-390, -201, -56, 2], "600 K": [-480, -284, -108, 3], "900 K": [-531, -334, -147, -3]}, "seebeck_coefficient_by_axis_microvolt_per_K": {"a": {"300 K": [-443, -250, -91, -22], "600 K": [-536, -339, -158, -41], "900 K": [-591, -393, -204, -54]}, "b": {"300 K": [-442, -249, -89, -13], "600 K": [-532, -335, -152, -24], "900 K": [-582, -384, -194, -36]}, "c": {"300 K": [-444, -251, -92, -30], "600 K": [-539, -342, -162, -58], "900 K": [-599, -402, -214, -82]}}, "conductivity_over_relaxation_time_1e18_per_ohm_m_s": {"300 K": [0.04, 0.4, 3.7, 25], "600 K": [0.037, 0.37, 3.5, 24], "900 K": [0.034, 0.34, 3.2, 22]}, "conductivity_over_relaxation_time_by_axis_1e18_per_ohm_m_s": {"a": {"300 K": [0.038, 0.38, 3.5, 24], "600 K": [0.035, 0.35, 3.3, 23], "900 K": [0.032, 0.32, 3.1, 21]}, "b": {"300 K": [0.042, 0.41, 3.8, 21], "600 K": [0.038, 0.38, 3.5, 20], "900 K": [0.034, 0.34, 3.2, 18]}, "c": {"300 K": [0.04, 0.39, 3.7, 29], "600 K": [0.037, 0.37, 3.6, 29], "900 K": [0.035, 0.35, 3.4, 27]}}, "fermi_level_above_the_conduction_band_bottom_eV": {"300 K": [-0.07, 0.0, 0.1, 0.42], "600 K": [-0.19, -0.07, 0.08, 0.41], "900 K": [-0.34, -0.16, 0.04, 0.39]}, "conductivity_mass_in_electron_masses": {"300 K": [0.71, 0.71, 0.76, 1.1], "600 K": [0.76, 0.77, 0.81, 1.2], "900 K": [0.84, 0.84, 0.88, 1.3]}, "seebeck_mass_in_electron_masses": {"300 K": [0.68, 0.68, 0.69, 0.76], "600 K": [0.69, 0.69, 0.71, 0.72], "900 K": [0.71, 0.71, 0.72, 0.69]}, "highest_power_factor_over_relaxation_time_1e10_W_per_m_K2_s": {"300 K": 3.3, "600 K": 8.7, "900 K": 15}, "doping_at_that_power_factor_per_cm3": {"300 K": 4e+19, "600 K": 1e+20, "900 K": 2e+20}, "seebeck_coefficient_at_that_power_factor_microvolt_per_K": {"300 K": -138, "600 K": -140, "900 K": -152}, "gap_of_these_bands_eV": 3.59}, "ground_state": {"method": "r²SCAN", "program": "dft", "energy_above_hull_meV_per_atom": 5, "magnetic_order": "none"}, "notes_on_the_results": {"notes": ["The bands have a gap of 3.59 eV, against a gap of 3.59 eV without spin–orbit coupling. r²SCAN puts empty f bands too low and filled ones too high, so these results would be unreliable if the narrow f bands of La lay near a band edge, which this calculation doesn't tell.", "Within 0.3 eV of their bottom, the conduction bands have minima at Γ (one valley).", "The remaining notes are on the crystal's structure and ground state.", "The crystal lies 5 meV per atom above another structure of this formula, one from the Materials Project in space group Cmcm too but with its atoms arranged differently."]}, "run_times": {"this_property": ["r²SCAN+SOC single point with band energies, 3 runs (22 atoms, 36 k-points): from 18 s (bands at 4 k-points) to 79 s (bands at 96 k-points) on 16 vCPUs (Intel Xeon), summing to 2.3 min.", "BoltzTraP2, band interpolation and Boltzmann transport (22 atoms, 19 bands, 96 irreducible k-points): 6 s on 4 vCPUs (AMD EPYC).", "BoltzTraP2, band interpolation and search for valleys (22 atoms, 19 bands, 96 irreducible k-points): 3 s on 4 vCPUs (AMD EPYC).", "Together these used 37 vCPU-minutes."]}}